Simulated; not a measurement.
{"formula": "C5H12N2S", "space_group": "C2/c", "property": "spin–orbit splittings at the band edges", "method": {"name": "r²SCAN with spin–orbit coupling", "program": "dft", "known_error": "In our tests on 11 semiconductors with no atom heavier than tellurium, r²SCAN's split-off energies were typically 5% under the measured ones (in Carrier and Wei, arXiv:cond-mat/0403409), while its gaps are usually too narrow, and its spin splittings have had only one test against measurement (Sakano et al., arXiv:1205.3005)."}, "notes": ["The bands, and so the gap, were made self-consistent with spin–orbit coupling, with no atom moved.", "The crystal has an inversion, which with time reversal keeps every level twofold, so no band's spins are split.", "Coordinates of k are in the reciprocal axes of the conventional cell.", "The remaining notes are on the crystal's structure and ground state.", "In a crystal of molecules, the gap in r²SCAN+rVV10 was typically 35 to 45% narrower than by G₀W₀ in our tests."], "structure": {"cell": {"a": 5.273, "b": 11.979, "c": 10.82, "beta": 95.93}, "sites": [["C", "4e", 0, 0.036, 0.25], ["C", "8f", 0.0133, 0.2005, 0.114], ["C", "8f", 0.1901, 0.4533, 0.9037], ["H", "8f", 0.026, 0.1886, 0.4866], ["H", "8f", 0.049, 0.3892, 0.9189], ["H", "8f", 0.0971, 0.477, 0.3531], ["H", "8f", 0.1468, 0.2699, 0.1319], ["H", "8f", 0.1628, 0.2211, 0.347], ["H", "8f", 0.2247, 0.0179, 0.0052], ["N", "8f", 0.1199, 0.0963, 0.1671], ["S", "4e", 0, 0.8947, 0.25]], "relaxed_in": "r²SCAN+rVV10", "starting_structure": "a measured one from the Crystallography Open Database"}, "values": {"r²SCAN_gap_without_the_coupling_eV": 3.38, "r²SCAN_gap_with_the_coupling_eV": 3.38, "valence_top_at": "Γ", "conduction_bottom_at": "near k = (0.45, 0.01, −0.32)", "valence_spin_splitting_meV": 0, "valence_spin_splitting_coefficient_α_eV_Å": 0, "conduction_spin_splitting_meV": 0, "conduction_spin_splitting_coefficient_α_eV_Å": 0}, "ground_state": {"method": "r²SCAN+rVV10", "program": "dft", "energy_above_hull_meV_per_atom": 147, "magnetic_order": "none"}, "notes_on_the_results": {"notes": ["Without the coupling, neither edge is a threefold level that lies clear of the other bands, so no split-off energy is given.", "The remaining notes are on the crystal's structure and ground state.", "Another structure of this formula, in space group P2_1/c, made of separate C₅H₁₂N₂S molecules whose atoms are bonded differently, lies 54 meV per atom below the crystal."]}, "run_times": {"this_property": ["r²SCAN single point (40 atoms, 30 k-points): 10 s on 4 vCPUs (Intel Xeon).", "r²SCAN single point (40 atoms, 147 k-points): 7 s on 16 vCPUs (AMD EPYC).", "r²SCAN single point with band energies, 3 runs (40 atoms, 30 k-points): from 4 s (bands at 15 k-points) to 8 s (bands at 66 k-points) on 16 vCPUs (AMD EPYC), summing to 19 s.", "r²SCAN+SOC single point with band energies (40 atoms, 30 k-points, with a search for the band edges over many further k-points): 13 s on 16 vCPUs (AMD EPYC).", "Together these used 11 vCPU-minutes."]}}